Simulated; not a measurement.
{"material": "amorphous SiO₂/largely crystalline HfO₂ with an oxide layer of 50% Ba and 50% Tl", "family": "dipole layers between amorphous silica and largely crystalline hafnia", "design": {"dopant": "Tl", "codopant": "Ba", "share": 50}, "added_cations_1e14_per_cm2": {"Ba": 3.63, "Tl": 3.63}, "method": "Learned potentials made this structure. NEP89 quenched the two films, and PET-MAD relaxed them, and then, with every mass set to 25 u, melted the middle of the stack at 5000 K, held it at 3200 K for 4.5 ps, cooled it to 1400 K in 9 ps and then to 100 K, and relaxed it. r²SCAN at 500 eV (PAW, Γ point, dipole correction) then relaxed it for up to 12 steps, towards 0.12 eV/Å. Atoms tagged 0 stayed where the potentials put them, and those tagged 2 moved as one body. The undoped stacks' and crystalline oxides' values were calculated beforehand in the DFT code, with the same PAW files. A threshold shift is the vacuum step of a blank, which is the same stack with a layer of HfO₂, less this stack's.", "check_against_measurements": "This method missed its check: for six elements, differences between mean shifts were 0.32 V off, where 0.25 was allowed and predicting no change gives 0.44. That supports a large change's direction, and not its size. The other quantities are unchecked. No measured shift was compared for Ba. No measured shift was compared for Tl.", "limits": "There is no silicon channel, gate metal or fixed charge, and the layer was put at the interface by hand. The potentials have no explicit long-range electrostatics. PET-MAD's energies favour large dipoles more than r²SCAN's do, so it probably exaggerates differences between layers. The slab's free faces can set its gap. The melt's height is fixed by an assumed volume for each oxide, which the added thickness mostly repeats.", "note": "This is one small glass. Its step scatters from glass to glass by 0.6 to 1.2 V, depending on the layer, so only the mean of many is a prediction. A state's shares are as the DFT code divides it among the atoms, and another division would give other shares.", "zero_of_the_shifts": "The blank only adds HfO₂ to HfO₂, which should shift nothing, yet its vacuum step lies 0.26 ± 0.05 V from that of the stack with no layer, for an unknown cause. So the zero of these shifts is unsure by about that much, and those from the blank were mostly more negative than the measured ones.", "threshold_shift_of_all_cells_V": {"mean": -1.198, "standard_error": 0.087, "cells": 123, "mean_from_the_stack_with_no_layer": -0.944}, "r2SCAN": {"vacuum_step_hafnia_less_silica_eV": 0.145, "slab_gap_eV": 3.965, "highest_filled_state_shares": {"O": 0.69, "Si": 0.01, "Hf": 0.02, "Tl": 0.28, "Ba": 0.0}, "lowest_empty_state_shares": {"O": 0.67, "Si": 0.23, "Hf": 0.0, "Tl": 0.08, "Ba": 0.02}, "threshold_shift_V": -1.51, "largest_force_left_eV_per_angstrom": 0.09, "dopants": {"Ba": {"effective_coordination_number": 5.4, "oxygen_bond_angstrom": 2.732, "share_of_its_oxygens_on_Si": 0.5, "share_of_its_oxygens_on_Hf": 0.67}, "Tl": {"effective_coordination_number": 3.71, "oxygen_bond_angstrom": 2.637, "share_of_its_oxygens_on_Si": 0.76, "share_of_its_oxygens_on_Hf": 0.41}}, "Si_O_Si_bridges": 42, "oxygens_on_one_Si": 12, "O_O_bonds": 0}, "structure_from_the_learned_potentials": {"cell_angstrom": [10.5, 10.5, 30.0], "elements": "O O O O O Si Si O Si Si Si Si O O O O O O Si O O O Si O Si Si O Si Si O O O O O O Si O O O O Si O O O O Si Si Si O O O Si Si Si O O O O O O O Si O O O Si O O Si Si O O Hf O O O Hf Hf O O O O Hf O O Hf O O Hf O Hf O O O Hf O O O O O Hf Hf O O O O O O O Hf O O O O O O O Hf Hf Hf Hf O O O O O Hf O O Hf Hf O O Hf Hf O O Hf Hf O Hf Hf O O Tl Tl O O Ba Tl Ba O O O Ba Tl Ba O", "tags": "00011101110100101100001110110011101000110001010010101100001001111000111112211211212111211122221112222112222221121112112221112222221211211211122111111111111111", "positions_angstrom": [[0.65, 7.372, 8.905], [7.923, 1.244, 9.134], [8.606, 9.774, 6.121], [3.791, 4.19, 15.165], [10.42, 5.216, 11.851], [7.696, 6.905, 10.316], [7.054, 9.508, 6.563], [6.354, 9.906, 12.801], [7.972, 2.859, 9.523], [2.577, 2.573, 11.996], [3.577, 5.791, 7.496], [9.424, 6.472, 17.388], [9.646, 9.429, 8.428], [1.666, 3.479, 5.569], [9.062, 7.74, 10.429], [0.365, 2.667, 7.667], [9.329, 1.949, 15.25], [4.53, 5.303, 11.05], [6.63, 6.561, 7.299], [2.725, 1.775, 7.19], [2.504, 6.864, 6.896], [7.392, 6.573, 8.743], [5.066, 2.327, 10.447], [1.655, 1.293, 11.588], [6.113, 8.377, 12.576], [6.426, 0.661, 8.871], [5.406, 0.738, 10.122], [8.972, 4.465, 11.758], [10.016, 9.482, 6.86], [9.395, 3.806, 5.796], [9.117, 3.268, 10.586], [7.88, 5.524, 11.106], [4.131, 3.184, 9.453], [0.58, 0.2, 6.677], [2.841, 9.537, 11.111], [1.262, 1.297, 7.68], [8.175, 3.65, 8.109], [7.003, 2.709, 5.87], [6.558, 3.023, 10.401], [8.29, 3.884, 13.061], [0.353, 3.848, 6.52], [1.536, 0.612, 9.108], [5.041, 6.431, 7.587], [4.237, 2.293, 11.867], [3.737, 4.37, 6.75], [0.87, 6.206, 12.734], [5.783, 1.675, 6.179], [3.136, 2.977, 6.185], [9.017, 9.486, 14.491], [4.432, 2.27, 5.452], [10.365, 7.049, 13.676], [7.929, 3.869, 6.522], [3.471, 4.546, 10.166], [1.614, 0.007, 10.618], [6.676, 9.743, 8.136], [6.801, 7.912, 6.394], [5.627, 1.62, 7.813], [6.175, 0.134, 5.737], [2.248, 2.803, 13.537], [0.434, 5.36, 7.137], [0.163, 8.031, 6.443], [10.208, 8.5, 9.629], [0.321, 9.534, 10.728], [6.563, 7.807, 11.04], [6.256, 9.393, 20.193], [0.928, 6.899, 7.35], [2.892, 5.455, 8.927], [7.207, 5.324, 6.412], [2.899, 8.413, 12.382], [2.302, 4.101, 14.573], [2.261, 3.851, 11.048], [1.943, 5.394, 13.638], [0.52, 2.747, 19.661], [1.49, 0.239, 22.535], [10.234, 8.344, 24.546], [7.924, 3.426, 17.393], [9.681, 3.494, 16.276], [3.238, 1.655, 23.019], [3.613, 2.088, 20.881], [9.772, 9.276, 20.372], [6.739, 0.285, 24.49], [8.277, 0.847, 18.858], [10.236, 6.904, 23.022], [4.798, 5.566, 19.477], [4.486, 7.937, 12.476], [8.065, 10.24, 20.483], [4.986, 8.018, 22.732], [1.816, 4.29, 19.676], [3.024, 9.496, 18.27], [9.251, 7.935, 16.668], [4.987, 9.492, 24.12], [8.498, 5.49, 22.536], [3.237, 0.286, 24.492], [8.484, 8.016, 22.734], [4.873, 0.618, 20.204], [2.201, 9.826, 16.531], [1.565, 0.662, 19.089], [6.733, 8.344, 24.548], [4.986, 2.77, 22.728], [6.738, 5.534, 24.491], [4.987, 4.241, 24.119], [1.1, 9.974, 20.567], [0.351, 6.153, 18.086], [10.24, 5.535, 24.496], [3.237, 5.536, 24.493], [3.238, 8.346, 24.546], [8.498, 0.238, 22.536], [1.489, 5.488, 22.536], [10.239, 0.284, 24.493], [7.542, 2.705, 19.144], [10.361, 1.345, 20.961], [8.487, 2.767, 22.733], [3.145, 6.882, 20.921], [9.282, 3.757, 19.888], [1.552, 8.347, 19.285], [1.486, 8.017, 22.735], [0.174, 2.558, 17.763], [1.385, 6.319, 19.877], [3.235, 6.906, 23.021], [6.734, 6.905, 23.022], [1.487, 9.491, 24.121], [4.343, 0.5, 18.29], [5.445, 2.795, 19.048], [8.25, 6.269, 18.515], [4.992, 0.242, 22.535], [10.239, 3.094, 24.543], [8.487, 9.49, 24.121], [6.735, 3.096, 24.545], [1.49, 2.767, 22.732], [1.489, 4.24, 24.121], [8.332, 5.618, 20.423], [3.239, 3.095, 24.545], [6.765, 6.86, 20.911], [4.926, 3.983, 20.594], [6.736, 1.657, 23.02], [4.384, 8.006, 18.294], [1.185, 3.874, 15.694], [8.49, 4.24, 24.12], [4.902, 7.646, 20.158], [6.76, 1.411, 20.914], [8.78, 7.655, 14.666], [10.238, 1.654, 23.019], [4.988, 5.491, 22.534], [3.534, 9.588, 20.442], [2.106, 7.426, 15.748], [3.744, 0.219, 14.777], [10.18, 6.496, 20.866], [9.145, 5.558, 16.035], [3.192, 2.751, 17.441], [4.432, 8.207, 9.574], [10.082, 10.474, 16.83], [2.46, 9.034, 13.764], [6.901, 4.136, 20.637], [1.872, 7.211, 11.89], [8.39, 1.021, 13.124], [5.952, 5.667, 17.245], [5.712, 4.912, 13.203], [6.932, 7.391, 13.65]]}, "structure_after_r2SCAN": {"cell_angstrom": [10.5, 10.5, 30.0], "elements": "O O O O O Si Si O Si Si Si Si O O O O O O Si O O O Si O Si Si O Si Si O O O O O O Si O O O O Si O O O O Si Si Si O O O Si Si Si O O O O O O O Si O O O Si O O Si Si O O Hf O O O Hf Hf O O O O Hf O O Hf O O Hf O Hf O O O Hf O O O O O Hf Hf O O O O O O O Hf O O O O O O O Hf Hf Hf Hf O O O O O Hf O O Hf Hf O O Hf Hf O O Hf Hf O Hf Hf O O Tl Tl O O Ba Tl Ba O O O Ba Tl Ba O", "tags": "00011101110100101100001110110011101000110001010010101100001001111000111112211211212111211122221112222112222221121112112221112222221211211211122111111111111111", "positions_angstrom": [[0.65, 7.372, 8.905], [7.923, 1.244, 9.134], [8.606, 9.774, 6.121], [3.571, 4.305, 15.212], [10.376, 5.318, 11.796], [7.658, 6.947, 10.311], [7.054, 9.508, 6.563], [6.329, 10.002, 12.681], [7.956, 2.867, 9.533], [2.515, 2.617, 11.984], [3.577, 5.791, 7.496], [9.106, 6.753, 17.368], [9.646, 9.429, 8.428], [1.666, 3.479, 5.569], [9.034, 7.768, 10.421], [0.365, 2.667, 7.667], [8.988, 2.125, 15.298], [4.505, 5.339, 11.063], [6.63, 6.561, 7.299], [2.725, 1.775, 7.19], [2.504, 6.864, 6.896], [7.392, 6.573, 8.743], [5.042, 2.324, 10.458], [1.574, 1.349, 11.581], [6.066, 8.473, 12.521], [6.426, 0.661, 8.871], [5.385, 0.747, 10.104], [8.936, 4.545, 11.754], [10.016, 9.482, 6.86], [9.395, 3.806, 5.796], [9.081, 3.325, 10.596], [7.816, 5.574, 11.113], [4.139, 3.208, 9.455], [0.58, 0.2, 6.677], [2.827, 9.632, 11.138], [1.262, 1.297, 7.68], [8.175, 3.65, 8.109], [7.003, 2.709, 5.87], [6.538, 3.016, 10.401], [8.285, 3.989, 13.083], [0.353, 3.848, 6.52], [1.536, 0.612, 9.108], [5.041, 6.431, 7.587], [4.166, 2.297, 11.852], [3.737, 4.37, 6.75], [0.8, 6.326, 12.698], [5.783, 1.675, 6.179], [3.136, 2.977, 6.185], [9.013, 9.625, 14.373], [4.432, 2.27, 5.452], [10.285, 7.133, 13.648], [7.929, 3.869, 6.522], [3.47, 4.559, 10.173], [1.578, 0.049, 10.633], [6.676, 9.743, 8.136], [6.801, 7.912, 6.394], [5.627, 1.62, 7.813], [6.175, 0.134, 5.737], [2.15, 2.901, 13.505], [0.434, 5.36, 7.137], [0.163, 8.031, 6.443], [10.204, 8.502, 9.632], [0.309, 9.546, 10.721], [6.513, 7.866, 10.989], [5.881, 9.81, 20.178], [0.928, 6.899, 7.35], [2.892, 5.455, 8.927], [7.207, 5.324, 6.412], [2.854, 8.504, 12.403], [2.122, 4.215, 14.53], [2.229, 3.874, 11.005], [1.893, 5.504, 13.559], [0.135, 3.169, 19.645], [1.109, 0.662, 22.509], [9.853, 8.767, 24.52], [7.608, 3.756, 17.314], [9.369, 3.742, 16.203], [2.856, 2.079, 22.993], [3.239, 2.489, 20.843], [9.385, 9.692, 20.334], [6.358, 0.709, 24.464], [7.911, 1.257, 18.846], [9.854, 7.327, 22.996], [4.434, 5.964, 19.455], [4.441, 8.012, 12.448], [7.686, 10.66, 20.472], [4.605, 8.442, 22.706], [1.458, 4.674, 19.694], [2.646, 9.854, 18.272], [8.961, 8.208, 16.632], [4.606, 9.915, 24.094], [8.116, 5.914, 22.51], [2.855, 0.71, 24.466], [8.102, 8.44, 22.708], [4.502, 1.006, 20.192], [1.854, 10.06, 16.489], [1.196, 0.993, 19.037], [6.352, 8.768, 24.522], [4.605, 3.193, 22.702], [6.357, 5.958, 24.465], [4.606, 4.665, 24.093], [0.717, 10.369, 20.558], [0.021, 6.478, 18.096], [9.858, 5.958, 24.47], [2.856, 5.96, 24.467], [2.856, 8.77, 24.52], [8.117, 0.662, 22.51], [1.108, 5.912, 22.51], [9.858, 0.708, 24.467], [7.164, 3.11, 19.085], [10.004, 1.75, 20.929], [8.106, 3.191, 22.707], [2.783, 7.281, 20.909], [8.905, 4.151, 19.846], [1.174, 8.724, 19.292], [1.105, 8.44, 22.709], [-0.133, 2.944, 17.736], [1.024, 6.7, 19.903], [2.854, 7.33, 22.995], [6.353, 7.329, 22.996], [1.106, 9.915, 24.095], [3.962, 0.867, 18.271], [5.074, 3.204, 19.013], [7.891, 6.577, 18.45], [4.61, 0.666, 22.509], [9.858, 3.518, 24.517], [8.106, 9.914, 24.095], [6.354, 3.519, 24.519], [1.108, 3.19, 22.706], [1.108, 4.664, 24.094], [7.966, 6.014, 20.403], [2.858, 3.518, 24.519], [6.406, 7.27, 20.874], [4.564, 4.378, 20.578], [6.355, 2.081, 22.994], [4.037, 8.391, 18.292], [0.891, 4.028, 15.535], [8.109, 4.664, 24.094], [4.541, 8.044, 20.164], [6.382, 1.833, 20.884], [8.694, 7.815, 14.62], [9.857, 2.077, 22.993], [4.607, 5.915, 22.508], [3.162, 9.979, 20.433], [1.863, 7.622, 15.79], [3.529, 0.382, 14.88], [9.801, 6.907, 20.843], [8.907, 5.841, 15.99], [2.823, 3.104, 17.503], [4.315, 8.132, 9.633], [9.738, 10.728, 16.916], [2.416, 9.108, 13.786], [6.533, 4.544, 20.598], [1.814, 7.333, 11.863], [8.333, 1.135, 13.105], [5.535, 6.115, 17.26], [5.627, 5.027, 13.304], [6.863, 7.501, 13.608]]}, "run_times": ["melt and quench of 2 cells with the learned potential PET-MAD, 64 runs (158 atoms): 1,939 to 5,186 s each on 4 vCPUs (AMD EPYC, Intel Xeon).", "r²SCAN relaxation, 123 runs (158 atoms): 122 to 1,612 s each on 16 vCPUs (AMD EPYC, Intel Xeon).", "HSE06 single point, 4 runs (158 atoms): 371 to 1,193 s each on 16 vCPUs (AMD EPYC, Intel Xeon)."]}